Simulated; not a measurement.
{"formula": "Sr6Sb2AsP", "space_group": "P2_1/c", "property": "large polarons", "method": {"name": "r²SCAN+rVV10, by Fröhlich's model and Feynman's solution of it, from the band masses, the Born charges and the vibrations at Γ, with the response to a field in r²SCAN", "program": "dft", "known_error": "In our tests on six simple semiconductors and halides, the electrons' coupling lay within 20% of the value that follows from measurements in five (listed by Devreese, arXiv:cond-mat/0004497) and was half of it in CuCl (whose measured phonon we took from memory), and holes, edges of d or f bands and compounds of Pb, Bi or Po weren't tested."}, "notes": ["Spin–orbit coupling is left out. Where an edge is made of the levels of Sb or As, other than s levels, it can change that carrier's mass severalfold, and the other values change with the mass.", "Masses are in electron masses, at the polar phonons' energy from each band edge, and α is the Fröhlich coupling. The model leaves out short-range forces, which can trap a carrier whatever its α.", "Here k is in the reciprocal vectors of the cell that is given.", "The remaining notes are on the crystal's structure and ground state.", "The gap in r²SCAN+rVV10 is typically 20 to 30% too narrow, by our tests."], "caution": "Some of these results are doubtful; see the notes after them.", "structure": {"cell": {"a": 7.85, "b": 8.362, "c": 13.678, "beta": 125}, "sites": [["Sr", "4e", 0.1308, 0.1908, 0.4391], ["Sr", "4e", 0.2513, 0.6953, 0.4381], ["Sr", "4e", 0.3758, 0.0548, 0.2524], ["Sb", "4e", 0.227, 0.074, 0.7498], ["As", "2a", 0, 0, 0], ["P", "2d", 0.5, 0, 0.5]], "relaxed_in": "r²SCAN+rVV10", "starting_structure": "a calculated one from the Alexandria database"}, "values": {"electron_frohlich_coupling": 1.18, "electron_polaron_binding_meV": 19, "electron_polaron_mass_m_e": 0.27, "hole_frohlich_coupling": 2.04, "hole_polaron_binding_meV": 35, "hole_polaron_mass_m_e": 1.1, "mean_longitudinal_polar_phonon_meV": 16}, "ground_state": {"method": "r²SCAN+rVV10", "program": "dft", "energy_above_hull_meV_per_atom": 10, "magnetic_order": "none"}, "notes_on_the_results": {"notes": ["ε∞ is 7.19 and ε₀ is 18.1, and 1/ε∞ − 1/ε₀, as a mean over directions, is 0.0826. The longitudinal polar modes that screen most lie between 7 and 33 meV. One mean stands for them only roughly.", "Electrons, at Γ: the conductivity mass is 0.22, and α uses ⟨√m⟩² = 0.22. Summed over the polar modes, α is 1.18, and with a mean phonon of 16 meV the length √(ħ/2mω) is 32.9 Å. The polaron is bound by 19.3 meV, and its mass is 0.27.", "Holes, at Γ: the conductivity mass is 0.65, and α uses ⟨√m⟩² = 0.72. Summed over the polar modes, α is 2.04, and with a mean phonon of 17 meV the length √(ħ/2mω) is 17.8 Å. The polaron is bound by 34.8 meV, and its mass is 1.1. With the band's anisotropy, the coupling adds to the polaron's mass, to first order, as α = 2.88 would in a round band. By direction and band, the masses run from about 0.22 to 2.1 or more, so one mass stands for them only roughly. The band is no ellipsoid, and by a rough estimate its warping could change the polaron's mass by a tenth to a fifth. Another valley at the zone-boundary point k = (0.5, 0.5, −0.5), 0.11 eV further from the gap, is left out.", "Each band within 0.12 eV of an edge is calculated out to 0.4 Å⁻¹ from it, and interpolated smoothly between the calculated directions. The conductivity mass is from the carriers' mean squared speed in those bands, by Boltzmann's weights. Their kT is set to two fifths of the phonons' energy, so that a parabolic band's current would be carried at that energy.", "For the coupling and the range of masses, a band is taken as a parabola in each direction, which understates α and the polaron's mass where it flattens further out. Where it doesn't reach the phonons' energy, the parabola is fitted where it comes nearest to that, and is rough. In the coupling, a split-off band counts by its Boltzmann factor at 300 K, or is left out if it's over 0.04 eV away and flat in some direction. A polaron's mass is the conductivity mass times the factor that Feynman's whole solution gives for the ellipsoid that best fits its band.", "With so narrow a calculated gap, ε∞ and a light band's mass can be far off, and the polarons' values with them."]}, "run_times": {"this_property": ["r²SCAN+rVV10 finite-difference Γ-point phonons with their ground state (20 atoms, 36 k-points): 8.8 min on 16 vCPUs (Intel Xeon).", "r²SCAN DFPT permittivity and Born charges with their ground state (20 atoms, 36 k-points, further k-points of its own for the field's response): 2.6 min on 16 vCPUs (Intel Xeon).", "r²SCAN+rVV10 single point with band energies, 4 runs (20 atoms, 18 k-points): from 7 s (bands at 5 k-points) to 32 s (bands at 105 k-points) on 16 vCPUs (Intel Xeon), summing to 69 s.", "Together these used 3.3 vCPU-hours."]}}